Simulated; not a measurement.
{"material": "amorphous SiO₂/largely crystalline HfO₂ with an oxide layer of 75% Ge and 25% Ce", "family": "dipole layers between amorphous silica and largely crystalline hafnia", "design": {"dopant": "Ge", "codopant": "Ce", "share": 25}, "added_cations_1e14_per_cm2": {"Ce": 1.81, "Ge": 5.44}, "method": "Learned potentials made this structure. NEP89 quenched the two films, and PET-MAD relaxed them, and then, with every mass set to 25 u, melted the middle of the stack at 5000 K, held it at 3200 K for 4.5 ps, cooled it to 1400 K in 9 ps and then to 100 K, and relaxed it. r²SCAN at 500 eV (PAW, Γ point, dipole correction) then relaxed it for up to 12 steps, towards 0.12 eV/Å. Atoms tagged 0 stayed where the potentials put them, and those tagged 2 moved as one body. The undoped stacks' and crystalline oxides' values were calculated beforehand in the DFT code, with the same PAW files. A threshold shift is the vacuum step of a blank, which is the same stack with a layer of HfO₂, less this stack's.", "check_against_measurements": "This method missed its check: for six elements, differences between mean shifts were 0.32 V off, where 0.25 was allowed and predicting no change gives 0.44. That supports a large change's direction, and not its size. The other quantities are unchecked. No measured shift was compared for Ce. No measured shift was compared for Ge.", "limits": "There is no silicon channel, gate metal or fixed charge, and the layer was put at the interface by hand. The potentials have no explicit long-range electrostatics. PET-MAD's energies favour large dipoles more than r²SCAN's do, so it probably exaggerates differences between layers. The slab's free faces can set its gap. The melt's height is fixed by an assumed volume for each oxide, which the added thickness mostly repeats.", "note": "This is one small glass. Its step scatters from glass to glass by 0.6 to 1.2 V, depending on the layer, so only the mean of many is a prediction. A state's shares are as the DFT code divides it among the atoms, and another division would give other shares.", "zero_of_the_shifts": "The blank only adds HfO₂ to HfO₂, which should shift nothing, yet its vacuum step lies 0.26 ± 0.05 V from that of the stack with no layer, for an unknown cause. So the zero of these shifts is unsure by about that much, and those from the blank were mostly more negative than the measured ones.", "threshold_shift_of_all_cells_V": {"mean": -0.281, "standard_error": 0.07, "cells": 121, "mean_from_the_stack_with_no_layer": -0.006}, "r2SCAN": {"vacuum_step_hafnia_less_silica_eV": -1.473, "slab_gap_eV": 1.698, "highest_filled_state_shares": {"Si": 0.0, "O": 0.95, "Hf": 0.05, "Ge": 0.0, "Ce": 0.0}, "lowest_empty_state_shares": {"Si": 0.0, "O": 0.03, "Hf": 0.0, "Ge": 0.0, "Ce": 0.96}, "threshold_shift_V": -0.549, "largest_force_left_eV_per_angstrom": 0.106, "dopants": {"Ce": {"effective_coordination_number": 4.2, "oxygen_bond_angstrom": 2.178, "share_of_its_oxygens_on_Si": 0.56, "share_of_its_oxygens_on_Hf": 0.44}, "Ge": {"effective_coordination_number": 4.21, "oxygen_bond_angstrom": 1.775, "share_of_its_oxygens_on_Si": 0.14, "share_of_its_oxygens_on_Hf": 0.67}}, "Si_O_Si_bridges": 43, "oxygens_on_one_Si": 10, "O_O_bonds": 0}, "structure_from_the_learned_potentials": {"cell_angstrom": [10.5, 10.5, 29.0], "elements": "Si O Si O Si O Si Si O O O Si O Si O O O Si O O O O Si O Si O O O O Si O O O O O O Si Si Si Si Si O O O O O Si O O O O O O O O O Si O O O Si Si O O O Si O Si O O Si Si O O Hf Hf O O Hf O Hf O O O O Hf Hf O Hf O Hf O O Hf O O O O O Hf O Hf O O O O Hf O O O O Hf O O Hf O O Hf Hf O O Hf O Hf Hf O Hf O O O Hf O O O Hf O O O O O O Hf Hf O Ge O O Ce O O Ge O Ge O Ge O O O Ge O Ge O O O O O Ce O", "tags": "010100001111110111111101100110010010111010000111100000100001010011010010121221122121122112221112211121211111221211112211122212121221221222121222111111111111111111111111", "positions_angstrom": [[3.743, 9.258, 7.149], [4.54, 0.767, 10.385], [0.996, 9.025, 6.308], [3.244, 3.049, 10.512], [5.669, 6.847, 7.315], [3.729, 0.395, 7.363], [1.188, 6.043, 5.988], [9.689, 3.949, 5.757], [0.965, 2.937, 11.683], [1.654, 7.444, 12.828], [9.207, 4.033, 12.192], [8.735, 1.165, 9.216], [1.176, 7.71, 10.239], [10.102, 3.435, 10.952], [6.398, 7.084, 8.74], [4.843, 5.601, 10.484], [5.293, 1.307, 13.818], [9.564, 5.312, 13.087], [0.098, 4.508, 9.822], [8.708, 10.322, 10.082], [2.954, 3.437, 15.655], [3.262, 2.702, 13.105], [3.985, 4.706, 6.11], [3.146, 0.14, 12.541], [2.492, 3.486, 11.875], [5.349, 4.508, 5.184], [6.988, 3.467, 7.018], [9.142, 2.351, 10.247], [4.092, 8.696, 11.109], [10.188, 5.199, 8.423], [9.614, 4.097, 7.384], [10.048, 9.019, 11.892], [8.946, 6.193, 8.707], [3.477, 3.138, 6.348], [2.615, 5.068, 12.147], [4.702, 2.614, 8.43], [3.683, 1.198, 13.619], [1.551, 6.369, 14.081], [4.604, 2.348, 10.013], [4.295, 1.884, 7.045], [6.039, 4.664, 11.052], [2.595, 9.152, 6.0], [4.532, 5.652, 7.36], [8.241, 4.316, 5.052], [0.747, 9.041, 7.918], [5.891, 3.088, 10.685], [0.43, 7.694, 11.7], [7.948, 7.948, 10.657], [0.833, 7.222, 15.299], [8.18, 1.117, 6.013], [0.695, 7.567, 5.641], [9.844, 1.242, 8.023], [0.072, 10.287, 5.819], [0.232, 5.026, 5.171], [2.071, 10.16, 10.171], [2.716, 5.594, 5.585], [6.854, 4.629, 5.866], [5.634, 1.477, 6.233], [7.288, 1.22, 8.424], [3.001, 0.815, 15.045], [9.772, 1.103, 6.371], [8.508, 9.337, 11.359], [5.046, 8.304, 6.813], [3.22, 8.6, 8.542], [7.402, 5.339, 10.512], [7.699, 6.691, 9.645], [6.85, 6.189, 6.376], [1.749, 8.876, 9.212], [0.929, 5.877, 7.599], [10.278, 2.436, 5.573], [3.492, 10.189, 11.022], [7.044, 1.832, 6.928], [1.03, 9.503, 16.546], [3.018, 3.074, 21.936], [5.7, 1.331, 17.733], [1.77, 6.566, 23.522], [5.873, 4.82, 23.946], [9.048, 8.066, 16.327], [3.287, 10.037, 19.766], [0.623, 4.817, 23.949], [1.77, 3.068, 23.522], [0.678, 4.803, 16.723], [8.268, 3.067, 21.936], [9.242, 3.061, 18.47], [1.438, 3.082, 19.245], [9.681, 8.316, 22.418], [7.02, 3.068, 23.523], [2.889, 5.83, 14.805], [3.442, 3.075, 19.677], [0.625, 8.317, 23.942], [4.432, 8.32, 22.418], [5.547, 10.07, 22.133], [1.375, 5.858, 19.729], [5.505, 4.79, 17.885], [4.191, 1.305, 20.323], [0.625, 1.318, 23.945], [8.267, 6.571, 21.936], [9.413, 1.257, 20.327], [9.343, 4.838, 20.343], [3.169, 6.64, 19.589], [3.066, 4.822, 23.894], [8.353, 6.611, 19.761], [0.296, 6.565, 22.133], [6.234, 8.126, 16.395], [3.486, 4.451, 17.965], [9.411, 8.309, 20.286], [8.376, 10.037, 19.788], [7.176, 8.34, 19.123], [0.298, 3.068, 22.132], [3.016, 10.068, 21.934], [2.428, 6.517, 17.364], [9.682, 4.816, 22.419], [3.606, 8.405, 15.867], [4.155, 4.884, 20.305], [0.234, 1.45, 18.662], [9.429, 10.349, 18.042], [8.317, 1.322, 23.894], [1.768, 10.067, 23.519], [7.34, 0.567, 14.334], [5.656, 3.06, 19.071], [0.903, 1.722, 16.807], [9.682, 1.319, 22.418], [5.874, 1.318, 23.948], [7.018, 6.569, 23.521], [7.774, 3.086, 19.799], [3.067, 8.318, 23.893], [0.203, 4.663, 18.774], [3.066, 1.32, 23.887], [4.13, 8.284, 20.406], [8.314, 4.82, 23.891], [4.432, 4.82, 22.419], [7.059, 5.074, 19.234], [8.317, 8.319, 23.894], [8.266, 10.07, 21.937], [9.706, 6.269, 15.998], [5.546, 3.069, 22.134], [3.017, 6.569, 21.936], [5.875, 8.321, 23.945], [7.12, 1.09, 19.228], [0.294, 10.067, 22.132], [5.122, 7.479, 13.751], [4.434, 1.318, 22.417], [7.02, 10.069, 23.523], [5.546, 6.57, 22.131], [4.962, 7.307, 15.447], [2.512, 8.523, 18.582], [5.965, 3.2, 16.627], [4.064, 6.779, 12.018], [9.897, 6.48, 11.997], [4.97, 6.805, 18.401], [2.174, 8.212, 16.848], [8.619, 5.662, 14.375], [5.756, 8.355, 18.058], [3.603, 1.658, 17.779], [2.546, 1.871, 16.343], [6.521, 0.516, 16.185], [7.679, 9.99, 12.58], [1.54, 0.371, 19.567], [2.488, 4.967, 16.428], [7.549, 2.515, 14.209], [9.773, 9.64, 16.401], [9.318, 6.098, 18.038], [0.501, 5.146, 13.886], [4.972, 9.896, 18.368], [9.12, 0.106, 15.15], [5.293, 5.605, 15.941], [5.824, 3.588, 14.451], [5.864, 4.833, 12.674]]}, "structure_after_r2SCAN": {"cell_angstrom": [10.5, 10.5, 29.0], "elements": "Si O Si O Si O Si Si O O O Si O Si O O O Si O O O O Si O Si O O O O Si O O O O O O Si Si Si Si Si O O O O O Si O O O O O O O O O Si O O O Si Si O O O Si O Si O O Si Si O O Hf Hf O O Hf O Hf O O O O Hf Hf O Hf O Hf O O Hf O O O O O Hf O Hf O O O O Hf O O O O Hf O O Hf O O Hf Hf O O Hf O Hf Hf O Hf O O O Hf O O O Hf O O O O O O Hf Hf O Ge O O Ce O O Ge O Ge O Ge O O O Ge O Ge O O O O O Ce O", "tags": "010100001111110111111101100110010010111010000111100000100001010011010010121221122121122112221112211121211111221211112211122212121221221222121222111111111111111111111111", "positions_angstrom": [[3.743, 9.258, 7.149], [4.509, 0.756, 10.368], [0.996, 9.025, 6.308], [3.188, 3.025, 10.457], [5.669, 6.847, 7.315], [3.729, 0.395, 7.363], [1.188, 6.043, 5.988], [9.689, 3.949, 5.757], [0.915, 2.864, 11.66], [1.601, 7.454, 12.761], [9.176, 4.026, 12.144], [8.73, 1.146, 9.202], [1.153, 7.71, 10.198], [10.073, 3.405, 10.925], [6.398, 7.084, 8.74], [4.779, 5.539, 10.358], [5.222, 1.249, 13.688], [9.465, 5.346, 12.989], [0.094, 4.479, 9.81], [8.719, 10.287, 10.036], [2.817, 3.413, 15.515], [3.245, 2.685, 13.026], [3.985, 4.706, 6.11], [3.041, 0.117, 12.477], [2.426, 3.457, 11.815], [5.349, 4.508, 5.184], [6.988, 3.467, 7.018], [9.096, 2.331, 10.24], [4.033, 8.692, 11.053], [10.188, 5.199, 8.423], [9.614, 4.097, 7.384], [10.008, 9.014, 11.88], [8.946, 6.193, 8.707], [3.477, 3.138, 6.348], [2.501, 5.037, 12.082], [4.702, 2.614, 8.43], [3.616, 1.161, 13.535], [1.503, 6.381, 13.999], [4.568, 2.334, 10.001], [4.295, 1.884, 7.045], [5.977, 4.654, 10.986], [2.595, 9.152, 6.0], [4.532, 5.652, 7.36], [8.241, 4.316, 5.052], [0.747, 9.041, 7.918], [5.85, 3.062, 10.698], [0.385, 7.697, 11.639], [7.924, 7.933, 10.646], [0.841, 7.247, 15.246], [8.18, 1.117, 6.013], [0.695, 7.567, 5.641], [9.844, 1.242, 8.023], [0.072, 10.287, 5.819], [0.232, 5.026, 5.171], [2.029, 10.178, 10.12], [2.716, 5.594, 5.585], [6.854, 4.629, 5.866], [5.634, 1.477, 6.233], [7.288, 1.22, 8.424], [2.95, 0.796, 14.964], [9.772, 1.103, 6.371], [8.476, 9.331, 11.322], [5.046, 8.304, 6.813], [3.22, 8.6, 8.542], [7.358, 5.331, 10.497], [7.693, 6.679, 9.636], [6.85, 6.189, 6.376], [1.743, 8.875, 9.192], [0.929, 5.877, 7.599], [10.278, 2.436, 5.573], [3.442, 10.183, 10.973], [7.044, 1.832, 6.928], [0.975, 9.568, 16.325], [2.808, 3.059, 21.746], [5.542, 1.299, 17.568], [1.56, 6.551, 23.332], [5.663, 4.806, 23.756], [9.02, 8.114, 16.093], [3.09, 10.031, 19.565], [0.413, 4.802, 23.758], [1.56, 3.054, 23.332], [0.576, 4.829, 16.584], [8.058, 3.053, 21.746], [9.067, 3.058, 18.272], [1.263, 3.094, 19.069], [9.471, 8.301, 22.228], [6.81, 3.054, 23.333], [2.838, 5.79, 14.667], [3.26, 3.049, 19.509], [0.415, 8.302, 23.752], [4.222, 8.306, 22.228], [5.337, 10.055, 21.942], [1.186, 5.903, 19.497], [5.355, 4.772, 17.754], [4.016, 1.278, 20.14], [0.415, 1.304, 23.755], [8.057, 6.557, 21.746], [9.223, 1.268, 20.136], [9.175, 4.832, 20.156], [2.994, 6.646, 19.386], [2.856, 4.807, 23.704], [8.183, 6.6, 19.577], [0.086, 6.55, 21.942], [6.147, 8.11, 16.25], [3.347, 4.408, 17.804], [9.245, 8.287, 20.097], [8.236, 10.015, 19.592], [7.017, 8.345, 18.961], [0.088, 3.054, 21.942], [2.806, 10.053, 21.744], [2.407, 6.51, 17.191], [9.472, 4.802, 22.229], [3.525, 8.387, 15.681], [3.974, 4.873, 20.112], [0.062, 1.468, 18.483], [9.316, 10.333, 17.864], [8.107, 1.307, 23.704], [1.558, 10.052, 23.329], [7.254, 0.623, 14.219], [5.499, 3.029, 18.912], [0.727, 1.74, 16.625], [9.472, 1.304, 22.228], [5.664, 1.304, 23.758], [6.808, 6.555, 23.331], [7.617, 3.05, 19.607], [2.857, 8.304, 23.703], [0.032, 4.665, 18.595], [2.856, 1.306, 23.697], [3.937, 8.281, 20.213], [8.104, 4.805, 23.701], [4.222, 4.805, 22.229], [6.916, 5.047, 19.054], [8.107, 8.304, 23.704], [8.056, 10.055, 21.747], [9.608, 6.293, 15.837], [5.336, 3.054, 21.944], [2.807, 6.554, 21.746], [5.665, 8.307, 23.755], [6.97, 1.055, 19.024], [0.084, 10.053, 21.942], [5.066, 7.444, 13.603], [4.224, 1.304, 22.226], [6.81, 10.054, 23.333], [5.336, 6.556, 21.941], [4.884, 7.293, 15.299], [2.333, 8.526, 18.364], [5.777, 3.168, 16.477], [3.996, 6.742, 11.891], [9.861, 6.468, 11.879], [4.847, 6.792, 18.254], [2.05, 8.19, 16.611], [8.482, 5.732, 14.224], [5.603, 8.347, 17.891], [3.422, 1.632, 17.65], [2.383, 1.856, 16.208], [6.428, 0.504, 16.049], [7.608, 9.999, 12.497], [1.35, 0.384, 19.403], [2.378, 4.946, 16.299], [7.376, 2.586, 14.106], [9.725, 9.697, 16.208], [9.133, 6.09, 17.828], [0.365, 5.231, 13.868], [4.798, 9.877, 18.177], [9.048, 0.194, 14.997], [5.22, 5.59, 15.801], [5.608, 3.591, 14.337], [5.741, 4.879, 12.59]]}, "run_times": ["melt and quench of 2 cells with the learned potential PET-MAD, 64 runs (168 atoms): 2,099 to 6,248 s each on 4 vCPUs (AMD EPYC, Intel Xeon).", "r²SCAN relaxation, 127 runs (168 atoms): 336 to 10,335 s each on 16 vCPUs (AMD EPYC, Intel Xeon).", "HSE06 single point, 4 runs (168 atoms): 605 to 1,280 s each on 16 vCPUs (AMD EPYC, Intel Xeon)."]}